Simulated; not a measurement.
{"formula": "Cr3B4", "space_group": "Immm", "property": "optical response and colour of a metal", "method": {"name": "r²SCAN", "program": "dft", "known_error": "In our tests on 21 metals, its reflectance near 633 nm missed the measured one by 4 percentage points in the median, but by 19 to 28 in copper, TiN and AuAl₂, and in an earlier test by 38 in VN."}, "notes": ["The spectrum is that of independent particles, without local fields or spin–orbit coupling. The free electrons' damping isn't calculated, but taken as 0.1 eV. The transitions between bands are smeared by 0.1 eV, and their lifetimes, which would smooth peaks and dips, are left out.", "A reflectance is a flat surface's at normal incidence, and the colour is that of its mirror reflection in daylight. They and ε are means over polarisations. The film is free-standing and has that mean ε, and the sunlight is AM1.5G. The sphere is far smaller than the wavelength, and a value for a range is a mean over photon energy.", "These are the figures of the magnetic order that is given, and can change much with that order. The plasma energy and colour can be far off if the moments are false. Its magnetic order, with its orbitals, has less symmetry than the structure, and so adds to any difference between polarisations. Domains, or warmth, would average that part out.", "The lowest plasmon is taken as the first energy at which ε₁ rises through zero with an ε₂ under 2, or under 5 if that zero is sharp. The strongest peak of energy loss can lie far higher. Over 8 eV ε₁ often grazes zero, so the plasmon can be many eV wide, and another zero could have counted. Its energy hasn't been tested against measurement.", "The remaining notes are on the crystal's structure and ground state.", "r²SCAN puts the magnetic metals Cr, Fe and Co too low in energy beside many of their compounds, so one that has been made can seem unstable, most of all where that element is among its competing phases.", "r²SCAN can give a metal moments that are too large, or that the real one lacks, and can choose the wrong order."], "caution": "The crystal's structure or ground state is in some doubt; see the notes after the results.", "values": {"unscreened_plasma_energy_of_free_electrons_eV": 2.89, "polarisation_of_plasmon_and_onset": "along b", "lowest_plasmon_eV": 23.87, "interband_onset_eV": null, "reflectance_percent": {"450 nm": 47, "550 nm": 55, "633 nm": 56, "650 nm": 56}, "permittivity_at_633_nm": {"ε1": 0.72, "ε2": 24}, "interband_ε2": {"0.5 eV": 61, "0.75 eV": 56, "1 eV": 48, "1.25 eV": 34, "1.5 eV": 29, "2 eV": 23, "3 eV": 14, "5 eV": 11}, "colour_CIELAB": {"L*": 79, "a*": -1, "b*": 7, "C*": 7}, "sunlight_absorbed_by_an_opaque_piece_percent": 42, "daylight_through_a_10_nm_film_percent": 22, "width_of_hyperbolic_range_eV": null, "absorption_of_a_small_sphere_in_water_um2_per_um3": {"400 to 700 nm": 15, "700 to 1350 nm": 4.4}, "mean_interband_ε2_from_800_to_2500_nm": 45}, "structure": {"cell": {"a": 2.913, "b": 3.066, "c": 12.849}, "sites": [["Cr", "2a", 0, 0, 0], ["Cr", "4j", 0.5, 0, 0.1853], ["B", "4i", 0, 0, 0.4337], ["B", "4j", 0.5, 0, 0.3592]], "relaxed_in": "r²SCAN", "starting_structure": "a measured one from the Crystallography Open Database"}, "ground_state": {"method": "r²SCAN", "program": "dft", "energy_above_hull_meV_per_atom": 11, "magnetic_order": "antiferromagnetic", "kind_of_order_is_decided_in_this_method": false}, "notes_on_the_results": {"notes": ["The DFT code found the electrons' ground state again for the spectrum, with its own PAW datasets, at the structure that an earlier build had relaxed. The spectrum's ε₁ includes, at each photon energy, the part from the empty bands above those that are summed, and from the atoms' cores where their datasets allow that.", "The free electrons' plasma energy is 2.89 eV (2.5 along a, 3.6 along b and 2.4 along c). The plasmon is given for light polarised along b, where the crystal conducts best. That polarisation's ε₁ first rises through zero at 2.67 eV, but with an ε₂ of 13 that is too damped to count as a plasmon. The lowest zero that is sharp, or has little loss, is the plasmon at 23.87 eV.", "For light polarised along b, the ε₂ of the transitions between bands is already over 1 at 0.3 eV, the lowest energy that is looked at, so no onset is given. A clear window, in which it stays under 1 just above the plasmon, is looked for only where the plasmon lies under 5 eV.", "At 633 nm, by axis, ε is 0.45 + 24i along a, −0.76 + 23i along b and 2.5 + 25i along c. Depending on the polarisation, the reflectance runs from 53 to 59%, a contrast of 5 points by the unrounded values.", "The absorption of a small sphere of it in water has no strong, clear peak between 0.5 and 5 eV, but rises to 45 μm² per μm³ by 5 eV. The sphere's plasmon needs ε₁ near −3.5 and a small ε₂.", "From 0.3 eV, the lowest energy that is looked at, to 2.67 eV, ε₁ is negative for one polarisation and positive for another, and that is the widest of several such stretches. But to count as hyperbolic it has to be larger in size than ε₂ in both, and no such range is 0.05 eV wide. Within that stretch it comes nearest at 0.36 eV, where ε is 2.4 + 88i along a, −60 + 116i along b and 17 + 75i along c.", "The order of its spins splits polarisations that the structure makes alike, so its contrast between polarisations and any hyperbolic range may owe something to that order, and aren't given as values.", "The remaining notes are on the crystal's structure and ground state.", "In its magnetic order, a distortion strains the crystal by up to 0.5%, which is averaged out in the structure that is given."]}, "run_times": {"this_property": ["r²SCAN single point with independent-particle optics (14 atoms, 756 k-points, 73 empty bands, k·p interpolation between 378 of the k-points, spin-polarised): 2.0 min on 16 vCPUs (Intel Xeon)."]}}